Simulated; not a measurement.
{"formula": "C20H22Mo2N2O8", "space_group": "P-1", "property": "Bader charges", "method": {"name": "r²SCAN+rVV10, with Bader's analysis of the density", "program": "our DFT code", "known_error": "In our tests on over 100 crystals, our DFT code's and VASP's mean charges of an element differed by 0.01 e in the median, and by about 0.3 e at most, in perchlorates, where our DFT code's match a calculation with all the electrons."}, "notes": ["Sites are numbered by element in the order of the structure's list, and are given only where an element's atoms differ by 0.05 e or more.", "A Bader charge is not an oxidation state: in a salt it's usually smaller, and in an alloy it also counts how the atoms share the space.", "Our own script averages the atoms' charges, and gives any maximum of the density on a bond between two like atoms of a non-metal or metalloid to those atoms."], "caution": "The crystal's structure or ground state is in some doubt; see the notes after the results.", "values": {"mean_charges_e": {"N": -1.33, "H": 0.07, "Mo": 1.49, "C": 0.41, "O": -1.24}, "charges_of_unlike_sites_e": {"H1": 0.08, "H2": 0.04, "H3": 0.08, "H4": 0.08, "H5": 0.05, "H6": 0.08, "H7": 0.11, "H8": 0.05, "H9": 0.05, "H10": 0.05, "H11": 0.09, "C1": 1.6, "C2": -0.04, "C3": 0.53, "C4": -0.04, "C5": 1.6, "C6": -0.04, "C7": -0.01, "C8": 0.53, "C9": -0.04, "C10": -0.04}, "mean_basin_volumes_Å3": {"N": 13.8, "H": 6.2, "Mo": 13.5, "C": 9.6, "O": 15.7}}, "structure": {"cell": {"a": 7.475, "b": 8.306, "c": 9.578, "alpha": 99.14, "beta": 112.93, "gamma": 102.27}, "sites": [["N", "2i", 0.2499, 0.1902, 0.29], ["H", "2i", -0.0142, 0.118, 0.0838], ["H", "2i", 0.0445, 0.5047, 0.8284], ["H", "2i", 0.0824, 0.4577, 0.356], ["H", "2i", 0.1355, 0.2797, 0.9417], ["H", "2i", 0.2218, 0.5819, 0.273], ["H", "2i", 0.2991, 0.8633, 0.176], ["H", "2i", 0.2996, 0.5367, 0.6328], ["H", "2i", 0.3204, 0.4065, 0.8388], ["H", "2i", 0.3817, 0.7849, 0.035], ["H", "2i", 0.4028, 1.0032, 0.0837], ["H", "2i", 0.4745, 0.7239, 0.5146], ["Mo", "2i", 0.0605, 0.0714, 0.4388], ["C", "2i", 0.0579, 0.7108, 0.3671], ["C", "2i", 0.083, 0.552, 0.2891], ["C", "2i", 0.1454, 0.1935, 0.1412], ["C", "2i", 0.23, 0.287, 0.063], ["C", "2i", 0.3789, 0.0733, 0.7404], ["C", "2i", 0.4124, 0.8931, 0.1315], ["C", "2i", 0.4339, 0.3902, 0.1438], ["C", "2i", 0.446, 0.2842, 0.3661], ["C", "2i", 0.4646, 0.499, 0.9235], ["C", "2i", 0.4578, 0.6134, 0.7004], ["O", "2i", 0.0191, 0.2967, 0.5353], ["O", "2i", 0.1069, 0.8488, 0.3311], ["O", "2i", 0.2255, 0.9833, 0.7508], ["O", "2i", 0.3566, 0.1355, 0.6235]], "relaxed_in": "r²SCAN+rVV10", "starting_structure": "a measured one from the Crystallography Open Database"}, "ground_state": {"method": "r²SCAN+rVV10", "program": "our DFT code", "energy_above_hull_meV_per_atom": 191, "magnetic_order": "none"}, "notes_on_the_results": {"notes": ["The remaining notes are on the crystal's structure and ground state.", "At its size, the gap in r²SCAN+rVV10 is typically 20 to 40% too narrow, by our tests, and can be under half the real one."]}, "run_times": {"this_property": ["Our DFT code, r²SCAN+rVV10 single point with Bader charges (54 atoms, 100 k-points): 31 s on 16 vCPUs (AMD EPYC)."]}}